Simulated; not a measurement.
{"formula": "Ag2GeTe3", "space_group": "Cc", "property": "Bader charges", "method": {"name": "r²SCAN+rVV10, with Bader's analysis of the density", "program": "our DFT code", "known_error": "In our tests on over 100 crystals, our DFT code's and VASP's mean charges of an element differed by 0.01 e in the median, and by about 0.3 e at most, in perchlorates, where our DFT code's match a calculation with all the electrons."}, "notes": ["Sites are numbered by element in the order of the structure's list, and are given only where an element's atoms differ by 0.05 e or more.", "A Bader charge is not an oxidation state: in a salt it's usually smaller, and in an alloy it also counts how the atoms share the space.", "Our own script averages the atoms' charges, and gives any maximum of the density on a bond between two like atoms of a non-metal or metalloid to those atoms.", "The values leave out spin–orbit coupling.", "The remaining notes are on the crystal's structure and ground state.", "r²SCAN+rVV10 puts Cu's and Ag's filled d levels too high, so such a compound's gap is typically 0.6 to 1.1 eV too narrow, and can close.", "With spin–orbit coupling a gap in r²SCAN+rVV10 is usually too narrow, so it needn't be nearer the real one than the gap without."], "caution": "The crystal's structure or ground state is in some doubt; see the notes after the results.", "structure": {"cell": {"a": 7.511, "b": 13.502, "c": 7.538, "beta": 106.66}, "sites": [["Ag", "4a", 0, 0.0944, 0], ["Ag", "4a", 0.0467, 0.2652, 0.5506], ["Ge", "4a", 0.0449, 0.4183, 0.0446], ["Te", "4a", 0.4241, 0.2384, 0.6669], ["Te", "4a", 0.4011, 0.4153, 0.1213], ["Te", "4a", 0.397, 0.073, 0.174]], "relaxed_in": "r²SCAN+rVV10", "starting_structure": "a calculated one from the Open Quantum Materials Database"}, "values": {"mean_charges_e": {"Ag": 0.14, "Ge": 0.44, "Te": -0.24}, "charges_of_unlike_sites_e": {"Te1": -0.26, "Te2": -0.25, "Te3": -0.2}, "mean_basin_volumes_Å3": {"Ag": 24.9, "Ge": 21.2, "Te": 37.4}}, "ground_state": {"method": "r²SCAN+rVV10", "program": "our DFT code", "energy_above_hull_meV_per_atom": 13, "magnetic_order": "none"}, "notes_on_the_results": {"notes": ["The remaining notes are on the crystal's structure and ground state.", "The crystal's relaxation moved far from the starting structure."]}, "run_times": {"this_property": ["Our DFT code, r²SCAN+rVV10 single point with Bader charges (12 atoms, 5×5×5 k-mesh): 16 s on 16 vCPUs (AMD EPYC)."]}}